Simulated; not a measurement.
{"formula": "K3RuO4F", "space_group": "I4/mcm", "property": "effective masses", "method": {"name": "r²SCAN without spin–orbit coupling or phonons, as the bare bands' conductivity masses, averaged over each edge's carriers at 300 K", "program": "The DFT code and BoltzTraP2 26.3.1"}, "notes": ["A carrier's mass is the harmonic mean over directions.", "The distance to the next band is the least at one k-point, among the states within 0.1 eV of the edge.", "The moments are held in their order, which a real crystal may have lost at 300 K. Another order, even of nearly the same energy, can halve or double a heavy mass.", "Values are capped at 50 mₑ. A heavier mass is only rough, and the interpolation's noise can make it far too light.", "Coordinates of k are in the reciprocal axes of the conventional cell.", "The remaining notes are on the crystal's structure and ground state.", "r²SCAN can choose the wrong magnetic order, or give one to a crystal that really has none."], "caution": "Some of these results are doubtful; see the notes after them.", "values": {"electron_mass_mₑ": "over 50", "electron_masses_by_direction_mₑ": {"in the ab plane": "over 50", "along c": "over 50"}, "electron_density_of_states_mass_mₑ": 19, "effective_density_of_conduction_states_at_300_K_per_cm3": 2.1e+21, "conduction_bottom_at": "Γ", "distance_to_the_next_conduction_band_of_its_spin_eV": 0.07, "hole_mass_mₑ": 48, "hole_masses_by_direction_mₑ": {"in the ab plane": 40, "along c": "over 50"}, "hole_density_of_states_mass_mₑ": 29, "effective_density_of_valence_states_at_300_K_per_cm3": 4e+21, "valence_top_at": "zone-boundary point k = (0.5, 0, 0.5)", "distance_to_the_next_valence_band_of_its_spin_eV": 0.08}, "structure": {"cell": {"a": 7.222, "c": 11.99}, "sites": [["K", "4a", 0, 0, 0.25], ["K", "8h", 0.1827, 0.6827, 0], ["Ru", "4b", 0, 0.5, 0.25], ["O", "16l", 0.1379, 0.6379, 0.3394], ["F", "4c", 0, 0, 0]], "relaxed_in": "r²SCAN", "starting_structure": "a calculated one from the Open Quantum Materials Database"}, "ground_state": {"method": "r²SCAN", "program": "dft", "energy_above_hull_meV_per_atom": 29, "magnetic_order": "antiferromagnetic"}, "notes_on_the_results": {"notes": ["Electrons, whose edge lies at Γ: 65 mₑ in the ab plane and 170 along c, with a harmonic mean of 82. Their density-of-states mass, with all bands and valleys, is 19.2 mₑ. At the edge's own wavevector, the next band of its spin lies 0.12 eV higher. Among the states within 0.1 eV of the edge, that vertical distance falls to about 0.07 eV.", "Holes, whose edge lies at the zone-boundary point k = (0.5, 0, 0.5): 40.0 mₑ in the ab plane and 84 along c, with a harmonic mean of 48.4. Their density-of-states mass, with all bands and valleys, is 29.2 mₑ. At the edge's own wavevector, the next band of its spin lies 0.14 eV lower. Among the states within 0.1 eV of the edge, that vertical distance falls to about 0.08 eV.", "The gap of these bands, 1.36 eV, is well under HSE06's, 2.70, so their edges may be other states than the real ones, or have other shapes.", "The remaining notes are on the crystal's structure and ground state.", "Without a U, the gap in r²SCAN of a compound with moments on an open d shell can be several times too narrow.", "The ground state leaves out spin–orbit coupling, which is strong on Ru, and can change or remove the moments, and with them the order and any gap."], "on_the_method": {"known_error": "We have no test on magnets or on bands as narrow as its electrons' and holes', whose masses depend strongly on the functional, and whose real carriers often hop as small polarons."}}, "run_times": {"this_property": ["r²SCAN single point with band energies, 5 runs (18 atoms, 5×5×5 k-mesh, spin-polarised): from 8 s (bands at 1 k-point) to 1.8 min (bands at 320 k-points) on 16 vCPUs, summing to 4.5 min.", "BoltzTraP2, band interpolation and Boltzmann transport (18 atoms, 8 bands, 30 irreducible k-points): 4 s on 4 vCPUs (AMD EPYC).", "Together these used 71 vCPU-minutes."]}}